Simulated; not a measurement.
{"formula": "CdSiP2", "space_group": "I-42d", "property": "point defect", "of": {"defect": "Li on Cd's site"}, "method": {"name": "r²SCAN supercell at one k-point, searched from several starting structures in PBEsol, corrected for its size, and set against HSE06's band edges, with the energies of the states that are stable or nearly so from a larger supercell of 96 atoms", "program": "VASP 6.6.1, with our DFT code for the band edges and the permittivity, and pydefect 0.10.1 for the correction", "known_error": "Twenty-four acceptors' levels were 0.26 eV from measured ones on average, and mostly too deep; formation energies were 0.5 eV off for Schottky and Frenkel pairs, nearly all in halides, and a like calculation of neutral oxygen vacancies was 0.8 eV off; those tests had no larger supercell, with which 21 acceptors' error fell from 0.22 to 0.16 eV."}, "notes": ["Charges from +1 to −1 were calculated, in a supercell of 48 atoms whose images lie 10.4 Å apart. There, at one mean-value k-point, away from Γ, VASP relaxed seven defect structures with PBEsol, and then, with r²SCAN, the best at each charge that the defect held. A relaxation stops, often at its first step in the second functional, once it is predicted to gain under 4 meV more in the first or 8 meV in the second, and that gain is counted. One that runs out of steps may have up to 50 meV left. The size correction (after Kumagai and Oba) uses a static permittivity of 11.8 to 12.3 by axis.", "Only the nearest neighbours are listed, so longer bonds may be left out.", "The remaining notes are on the crystal's structure and ground state.", "The gap in r²SCAN is typically 20 to 30% too narrow, by our tests."], "structure": {"cell": {"a": 5.694, "c": 10.482}, "sites": [["Cd", "4a", 0, 0, 0], ["Si", "4b", 0, 0, 0.5], ["P", "8d", 0.2962, 0.25, 0.125]], "relaxed_in": "r²SCAN", "starting_structure": "a calculated one from the Open Quantum Materials Database"}, "values": {"host_band_gap_eV": 2.01, "stable_charges": [0, -1], "transition_levels": [{"charges": "0/-1", "above_valence_band_eV": 0.04, "below_conduction_band_eV": 1.98, "kind": "shallow acceptor"}], "formation_energy_with_fermi_level_at_valence_band_top_eV": {"0": 1.23, "-1": 1.27}, "formation_energy_with_fermi_level_in_mid_gap_eV": 0.26, "growth_for_these_energies": {"favours_the_defect": "most", "chemical_potentials_from_elements_at_0_K_eV": {"Li": -1.27, "Cd": -0.57}, "in_equilibrium_with": ["solid SiP from the Materials Project", "solid Li₂SiP₂ from OQMD", "solid Li₃Si₃P₇ from OQMD"]}}, "ground_state": {"method": "r²SCAN", "program": "our DFT code", "energy_above_hull_meV_per_atom": 0, "magnetic_order": "none"}, "notes_on_the_results": {"notes": ["Aligned by the mean electrostatic potential, HSE06's valence-band top lies 0.30 eV below r²SCAN's, and its conduction-band bottom 0.10 eV above r²SCAN's, whose gap is 1.61 eV with the supercell's settings. Unless it is said below, a deep level stays put while those edges move, so its depth changes by that edge's shift.", "With r²SCAN, VASP also relaxed the states that are stable or nearly so in a larger supercell, of 96 atoms whose images lie 13.2 Å apart, and corrected them likewise. That changed their energies by +0.04 eV at 0 and +0.01 eV at −1. The results include those changes, while the structures and any other state's energy are the first cell's. Counting from the valence-band top, the first cell alone gave (0/−1) shallow, about 0.035 eV from the valence-band top by a hydrogen-like model.", "The level (0/−1) is shallow: no deeper state of its hole was found by a search that began in PBEsol, and a hydrogen-like model with a calculated band mass of 0.38 free-electron masses binds it by roughly 0.035 eV.", "At a charge of −1, it has 4 P at 2.48 Å, where Cd had 4 P at 2.57 Å.", "With the Fermi level less than 0.74 eV below the conduction-band bottom its energy is below zero, so it would form until it had pushed the Fermi level back."]}, "run_times": {"this_property": ["Our DFT code, r²SCAN single point (8 atoms, 75 k-points): 7 s on 4 vCPUs (AMD EPYC).", "Our DFT code, HSE06 single point with band energies (8 atoms, 75 k-points, bands at 3 k-points): 36 s on 16 vCPUs (AMD EPYC).", "Our DFT code, r²SCAN single point with band energies (8 atoms, 5×5×5 k-mesh, bands at 4 k-points): 8 s on 4 vCPUs (AMD EPYC).", "Our DFT code, r²SCAN DFPT Γ-point phonons, permittivity and Born charges with their ground state (8 atoms, 5×5×5 k-mesh, further k-points of its own for the field's response): 20 s on 16 vCPUs (AMD EPYC).", "pydefect, finite-size charge corrections, 9 runs: 2 s each on 4 vCPUs (Intel Xeon), summing to 18 s.", "Its runs, timed or not, include those on the perfect crystal, and any on an element, but not those behind its hull of competing phases."]}}